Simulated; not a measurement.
{"pair": "Sr–Pb", "atomic_numbers": [38, 82], "series": ["Short-range repulsion between Sr and another atom", "Short-range repulsion between Pb and another atom"], "about": "The energy of two neutral atoms as they're pushed together, over that of the separate atoms in the same method. It sets how an ion scatters and slows in plasma etching, sputtering and implantation. Each value is that of the lowest electronic state found with the nuclei at rest. A real collision can be too fast to stay in that state, and can eject electrons, and in a solid the neighbours change the last few eV.", "method": "All-electron calculations in PySCF, spin-unrestricted, with scalar relativity (spin-free X2C), Gaussian nuclei, density fitting and no spin–orbit coupling. The basis is Dyall's uncontracted all-electron triple-zeta one, to which we added even-tempered diffuse functions, and d and f functions in its gaps. It has no counterpoise correction. Of the functionals, r²SCAN is the main one, and only ωB97M-V has a term for dispersion.", "search": "At each distance r²SCAN searched the spins and the numbers of filled σ, π, δ and φ orbitals, in the like double-zeta basis, with real orbitals and the symmetry C2v. It moved one electron at a time, tried the neighbouring distances' configurations and orbitals, and tried opposite spins on the two atoms. The other methods ranked up to twelve of its configurations within 2 eV of its lowest, in that basis. Its own lowest few and each of theirs were then run in the triple-zeta basis, where each method gives its lowest. They all start from r²SCAN's orbitals, so they can miss a state that it puts higher or lacks, as where Hartree–Fock would part the two spins further, or slide into another of the same symmetry. No solution's stability was tested, so one may be a saddle point, and too high. For each free atom, up to eight within 2 eV were run in every method. A d-block atom was also run from every high-spin filling of its s and d orbitals, and of their hybrids. Under about 100 eV, Hartree–Fock then made a like search of its own for the pair, and gives the lower of its two results. MP2 and CCSD(T) weren't run on that search's states.", "correlated_methods": "CCSD(T) is unrestricted MP2 in the triple-zeta basis, plus the difference between CCSD(T) and MP2 in the double-zeta one, without its highest empty orbitals. For the pair it's the lowest over the configurations that are lowest in r²SCAN, ωB97M-V or MP2. A run with an amplitude over 0.6 has broken down, and isn't counted, for the pair or for an atom. CCSD(T) also needs the same Hartree–Fock determinant in both bases. So under 100 eV it isn't given where a jump in the difference between their MP2 correlation energies suggests otherwise, as at about 0.2% of points. MP2 and CCSD(T) correlate the outer 24 of the 120 electrons, and are given only at distances where a gap still lies between those and the rest. In MP2 tests of four heavy pairs that freeze shallow shells, that raised the repulsion by up to 4% at 20 to 110 eV, and by up to 16% at a few eV.", "formulas": "ZBL, Kr–C and Molière aren't calculations of this pair. They're the general screened Coulomb formulas that simulators of sputtering and implantation use, with the last two on Firsov's screening length, as in SDTrimSP's manual (Mutzke et al., report IPP 2019-02).", "numerical_checks": "A sample of 89 pairs was searched again, about twice as widely. Atoms with open d shells are the hardest to search, and there is one such atom in 39 of those pairs, and two in 14. Of the sample's 1845 distances, the second search was over 0.05 eV lower at 5 (at worst by 0.08 eV, for Mg–La at 2.2 Å, or 4% of its energy of 2.11 eV), and the first at 4 (at worst by 0.12 eV, for Br–Zr at 2 Å, or 7.1% of its energy of -1.67 eV). At 24 test geometries of 12 pairs, a much finer grid, exact integrals on the same density, and dropping fewer nearly dependent functions each moved r²SCAN's repulsion by at most 0.004 eV, and at most 0.7%.", "lab_check": "This sort of pair hasn't been checked against measurements, which we have only for pairs of noble gases. Pairs of noble gases missed our check against 26 curves of 14 pairs, which were fitted to the scattering of fast beams between 1954 and 1974, and mostly come from one review (Leonas, Sov. Phys. Usp. 15, 266 (1973)). At the middles of those curves, from 0.4 to 78 eV, r²SCAN's closest approach is off by a mean 5.4% (the mark was 5%, the signed mean is +3.7% and the worst 13%), CCSD(T)'s by 5.4% and the ZBL formula's by 9.7%. In its changes between pairs, of a mean 0.61 Å, r²SCAN is off by 21% (the mark was a third), with the right sign in 219 of the 222 over 0.1 Å.", "doubts": ["All the methods lack spin–orbit coupling, which is strong in Pb. In rough tests of six pairs with W, Pt, Pb or Bi (smeared r²SCAN without spin, in the double-zeta basis), it raised the repulsion by 8 to 48% at 2 to 5 eV, and moved it by up to 5% near 35 eV, and by at most 0.6% over 200 eV. So the last few eV are probably too low, and the free atom's spin needn't be the real one's."], "free_atoms_in_r²SCAN": {"Sr": {"spin": 0, "highest_filled_level_eV": -3.58}, "Pb": {"spin": 2, "highest_filled_level_eV": -4.2}}, "energies_eV": [{"distance_Å": 0.35, "r²SCAN": 10557.4, "LDA": 10531.3, "PBE0": 10551.6, "ωB97M-V": 10557.7, "Hartree–Fock": 10576.9, "ZBL": 11358.4, "Kr–C": 10114.1, "Molière": 11615.2}, {"distance_Å": 0.4, "r²SCAN": 7286.8, "LDA": 7264.8, "PBE0": 7281.9, "ωB97M-V": 7287.2, "Hartree–Fock": 7303.4, "ZBL": 7800.8, "Kr–C": 6872.8, "Molière": 8257.3}, {"distance_Å": 0.45, "r²SCAN": 5116.2, "LDA": 5098.5, "PBE0": 5112.0, "ωB97M-V": 5116.6, "Hartree–Fock": 5127.8, "MP2": 5122.0, "CCSD(T)": 5123.2, "ZBL": 5510.0, "Kr–C": 4798.1, "Molière": 5992.5}, {"distance_Å": 0.5, "r²SCAN": 3655.8, "LDA": 3642.1, "PBE0": 3652.9, "ωB97M-V": 3656.7, "Hartree–Fock": 3664.7, "MP2": 3658.6, "CCSD(T)": 3659.8, "ZBL": 3981.2, "Kr–C": 3425.3, "Molière": 4415.3}, {"distance_Å": 0.6, "r²SCAN": 2008.2, "LDA": 1997.8, "PBE0": 2006.2, "ωB97M-V": 2008.9, "Hartree–Fock": 2015.6, "MP2": 2009.7, "CCSD(T)": 2010.9, "ZBL": 2190.8, "Kr–C": 1840.5, "Molière": 2475.7}, {"distance_Å": 0.7, "r²SCAN": 1185.9, "LDA": 1177.4, "PBE0": 1184.4, "ωB97M-V": 1186.3, "Hartree–Fock": 1193.4, "MP2": 1187.7, "CCSD(T)": 1188.7, "ZBL": 1270.9, "Kr–C": 1043.0, "Molière": 1430.7}, {"distance_Å": 0.8, "r²SCAN": 720.6, "LDA": 713.8, "PBE0": 719.6, "ωB97M-V": 721.2, "Hartree–Fock": 727.4, "MP2": 722.3, "CCSD(T)": 723.3, "ZBL": 766.9, "Kr–C": 613.8, "Molière": 844.6}, {"distance_Å": 0.9, "r²SCAN": 446.6, "LDA": 441.3, "PBE0": 445.9, "ωB97M-V": 447.2, "Hartree–Fock": 452.2, "MP2": 447.6, "CCSD(T)": 448.6, "ZBL": 477.6, "Kr–C": 371.2, "Molière": 506.6}, {"distance_Å": 1.0, "r²SCAN": 284.8, "LDA": 280.7, "PBE0": 284.4, "ωB97M-V": 285.4, "Hartree–Fock": 289.7, "MP2": 285.5, "CCSD(T)": 286.4, "ZBL": 305.3, "Kr–C": 229.1, "Molière": 307.7}, {"distance_Å": 1.1, "r²SCAN": 187.2, "LDA": 183.8, "PBE0": 186.9, "ωB97M-V": 187.8, "Hartree–Fock": 191.7, "MP2": 187.7, "CCSD(T)": 188.6, "ZBL": 199.8, "Kr–C": 143.4, "Molière": 188.8}, {"distance_Å": 1.2, "r²SCAN": 126.1, "LDA": 123.2, "PBE0": 125.9, "ωB97M-V": 126.6, "Hartree–Fock": 130.3, "MP2": 126.5, "CCSD(T)": 127.4, "ZBL": 133.5, "Kr–C": 90.86, "Molière": 116.8}, {"distance_Å": 1.3, "r²SCAN": 86.37, "LDA": 83.89, "PBE0": 86.29, "ωB97M-V": 86.91, "Hartree–Fock": 90.41, "MP2": 86.73, "CCSD(T)": 87.6, "ZBL": 90.87, "Kr–C": 58.07, "Molière": 72.74}, {"distance_Å": 1.4, "r²SCAN": 59.78, "LDA": 57.64, "PBE0": 59.79, "ωB97M-V": 60.32, "Hartree–Fock": 63.66, "MP2": 60.17, "CCSD(T)": 60.99, "ZBL": 62.93, "Kr–C": 37.38, "Molière": 45.58}, {"distance_Å": 1.5, "r²SCAN": 41.62, "LDA": 39.77, "PBE0": 41.7, "ωB97M-V": 42.17, "Hartree–Fock": 45.31, "MP2": 42.06, "CCSD(T)": 42.81, "ZBL": 44.27, "Kr–C": 24.2, "Molière": 28.71}, {"distance_Å": 1.6, "r²SCAN": 29.06, "LDA": 27.46, "PBE0": 29.19, "ωB97M-V": 29.6, "Hartree–Fock": 32.54, "MP2": 29.53, "CCSD(T)": 30.21, "ZBL": 31.57, "Kr–C": 15.75, "Molière": 18.16}, {"distance_Å": 1.8, "r²SCAN": 14.17, "LDA": 12.96, "PBE0": 14.37, "ωB97M-V": 14.69, "Hartree–Fock": 17.23, "MP2": 14.67, "CCSD(T)": 15.21, "ZBL": 16.65, "Kr–C": 6.747, "Molière": 7.354}, {"distance_Å": 2.0, "r²SCAN": 6.836, "LDA": 5.911, "PBE0": 7.069, "ωB97M-V": 7.333, "Hartree–Fock": 9.224, "MP2": 7.358, "CCSD(T)": 7.754, "ZBL": 9.125, "Kr–C": 2.929, "Molière": 3.014}, {"distance_Å": 2.2, "r²SCAN": 3.029, "LDA": 2.413, "PBE0": 3.335, "ωB97M-V": 3.729, "Hartree–Fock": 4.997, "MP2": 3.691, "CCSD(T)": 3.94, "ZBL": 5.149, "Kr–C": 1.284, "Molière": 1.248}, {"distance_Å": 2.4, "r²SCAN": 0.943, "LDA": 0.48, "PBE0": 1.219, "ωB97M-V": 1.586, "Hartree–Fock": 2.16, "MP2": 1.549, "CCSD(T)": 1.642, "ZBL": 2.97, "Kr–C": 0.568, "Molière": 0.521}, {"distance_Å": 2.6, "r²SCAN": -0.474, "LDA": -0.805, "PBE0": -0.196, "ωB97M-V": 0.17, "Hartree–Fock": 0.49, "MP2": 0.117, "CCSD(T)": 0.179, "ZBL": 1.741, "Kr–C": 0.253, "Molière": 0.219}, {"distance_Å": 2.8, "r²SCAN": -1.193, "LDA": -1.424, "PBE0": -0.916, "ωB97M-V": -0.553, "Hartree–Fock": -0.414, "MP2": -0.614, "CCSD(T)": -0.579, "ZBL": 1.033, "Kr–C": 0.113, "Molière": 0.093}], "closest_approach": {"about": "The turning point of a head-on collision with that energy in the centre-of-mass frame, by interpolating each method's energies.", "values": [{"energy_eV": 1, "distance_Å": {"r²SCAN": 2.393, "LDA": 2.337, "PBE0": 2.425, "ωB97M-V": 2.47, "Hartree–Fock": 2.527, "MP2": 2.465, "CCSD(T)": 2.475, "ZBL": 2.813, "Kr–C": 2.261, "Molière": 2.251}, "formulas'_errors_in_%_of_r²SCAN's_distance": {"ZBL": 17.5, "Kr–C": -5.5, "Molière": -6.0}, "of_the_methods_but_Hartree–Fock": {"spread_in_%_of_r²SCAN's_distance": 5.8, "against_ZBL": "all stop the atoms closer together"}}, {"energy_eV": 3, "distance_Å": {"r²SCAN": 2.202, "LDA": 2.157, "PBE0": 2.225, "ωB97M-V": 2.258, "Hartree–Fock": 2.33, "MP2": 2.255, "CCSD(T)": 2.271, "ZBL": 2.396, "Kr–C": 1.994, "Molière": 2.001}, "formulas'_errors_in_%_of_r²SCAN's_distance": {"ZBL": 8.8, "Kr–C": -9.4, "Molière": -9.1}, "of_the_methods_but_Hartree–Fock": {"spread_in_%_of_r²SCAN's_distance": 5.2, "against_ZBL": "all stop the atoms closer together"}}, {"energy_eV": 10, "distance_Å": {"r²SCAN": 1.897, "LDA": 1.868, "PBE0": 1.903, "ωB97M-V": 1.91, "Hartree–Fock": 1.974, "MP2": 1.911, "CCSD(T)": 1.924, "ZBL": 1.969, "Kr–C": 1.707, "Molière": 1.732}, "formulas'_errors_in_%_of_r²SCAN's_distance": {"ZBL": 3.8, "Kr–C": -10.0, "Molière": -8.7}, "of_the_methods_but_Hartree–Fock": {"spread_in_%_of_r²SCAN's_distance": 3.0, "against_ZBL": "all stop the atoms closer together"}}, {"energy_eV": 30, "distance_Å": {"r²SCAN": 1.591, "LDA": 1.576, "PBE0": 1.592, "ωB97M-V": 1.596, "Hartree–Fock": 1.625, "MP2": 1.596, "CCSD(T)": 1.602, "ZBL": 1.615, "Kr–C": 1.45, "Molière": 1.49}, "formulas'_errors_in_%_of_r²SCAN's_distance": {"ZBL": 1.5, "Kr–C": -8.8, "Molière": -6.3}, "of_the_methods_but_Hartree–Fock": {"spread_in_%_of_r²SCAN's_distance": 1.6, "against_ZBL": "all stop the atoms closer together"}}, {"energy_eV": 100, "distance_Å": {"r²SCAN": 1.261, "LDA": 1.254, "PBE0": 1.261, "ωB97M-V": 1.262, "Hartree–Fock": 1.272, "MP2": 1.262, "CCSD(T)": 1.264, "ZBL": 1.275, "Kr–C": 1.179, "Molière": 1.233}, "formulas'_errors_in_%_of_r²SCAN's_distance": {"ZBL": 1.1, "Kr–C": -6.5, "Molière": -2.2}, "of_the_methods_but_Hartree–Fock": {"spread_in_%_of_r²SCAN's_distance": 0.8, "against_ZBL": "all stop the atoms closer together"}}, {"energy_eV": 300, "distance_Å": {"r²SCAN": 0.988, "LDA": 0.985, "PBE0": 0.988, "ωB97M-V": 0.989, "Hartree–Fock": 0.992, "MP2": 0.989, "CCSD(T)": 0.989, "ZBL": 1.004, "Kr–C": 0.944, "Molière": 1.005}, "formulas'_errors_in_%_of_r²SCAN's_distance": {"ZBL": 1.6, "Kr–C": -4.5, "Molière": 1.7}, "of_the_methods_but_Hartree–Fock": {"spread_in_%_of_r²SCAN's_distance": 0.4, "against_ZBL": "all stop the atoms closer together"}}, {"energy_eV": 1000, "distance_Å": {"r²SCAN": 0.734, "LDA": 0.732, "PBE0": 0.733, "ωB97M-V": 0.734, "Hartree–Fock": 0.735, "MP2": 0.734, "CCSD(T)": 0.734, "ZBL": 0.747, "Kr–C": 0.708, "Molière": 0.768}, "formulas'_errors_in_%_of_r²SCAN's_distance": {"ZBL": 1.8, "Kr–C": -3.5, "Molière": 4.6}, "of_the_methods_but_Hartree–Fock": {"spread_in_%_of_r²SCAN's_distance": 0.3, "against_ZBL": "all stop the atoms closer together"}}, {"energy_eV": 3000, "distance_Å": {"r²SCAN": 0.531, "LDA": 0.531, "PBE0": 0.531, "ωB97M-V": 0.531, "Hartree–Fock": 0.532, "MP2": 0.531, "CCSD(T)": 0.532, "ZBL": 0.546, "Kr–C": 0.52, "Molière": 0.566}, "formulas'_errors_in_%_of_r²SCAN's_distance": {"ZBL": 2.8, "Kr–C": -2.0, "Molière": 6.5}, "of_the_methods_but_Hartree–Fock": {"spread_in_%_of_r²SCAN's_distance": 0.2, "against_ZBL": "all stop the atoms closer together"}}]}, "momentum_transfer_cross_section": {"about": "The classical scattering integral of 1 − cos θ over the impact area, at that energy in the centre-of-mass frame, by our own quadrature. A calculated curve counts only where it's positive, so the pair's attraction is left out. The nuclear stopping is the energy that the moving atom loses to one at rest, integrated over the impact area, and so is that area times half its loss in a head-on collision. It's for the elements' mean masses, and leaves out electronic stopping.", "values": [{"energy_eV": 100, "area_Å²": {"r²SCAN": 5.79, "LDA": 5.72, "PBE0": 5.79, "ωB97M-V": 5.8, "Hartree–Fock": 5.93, "MP2": 5.8, "CCSD(T)": 5.83, "ZBL": 5.87, "Kr–C": 4.94, "Molière": 5.34}, "formulas'_errors_in_%_of_r²SCAN's_area": {"ZBL": 1.3, "Kr–C": -14.7, "Molière": -7.9}, "nuclear_stopping": {"Sr on Pb": {"energy_in_the_laboratory_eV": 142, "eV_Å²": {"r²SCAN": 344.0, "ZBL": 349.0}}, "Pb on Sr": {"energy_in_the_laboratory_eV": 336, "eV_Å²": {"r²SCAN": 814.0, "ZBL": 825.0}}}}, {"energy_eV": 300, "area_Å²": {"r²SCAN": 3.62, "LDA": 3.59, "PBE0": 3.62, "ωB97M-V": 3.62, "Hartree–Fock": 3.65, "MP2": 3.62, "CCSD(T)": 3.63, "ZBL": 3.71, "Kr–C": 3.25, "Molière": 3.63}, "formulas'_errors_in_%_of_r²SCAN's_area": {"ZBL": 2.4, "Kr–C": -10.2, "Molière": 0.4}, "nuclear_stopping": {"Sr on Pb": {"energy_in_the_laboratory_eV": 427, "eV_Å²": {"r²SCAN": 645.0, "ZBL": 661.0}}, "Pb on Sr": {"energy_in_the_laboratory_eV": 1009, "eV_Å²": {"r²SCAN": 1530.0, "ZBL": 1560.0}}}}, {"energy_eV": 1000, "area_Å²": {"r²SCAN": 2.05, "LDA": 2.04, "PBE0": 2.04, "ωB97M-V": 2.05, "Hartree–Fock": 2.05, "MP2": 2.05, "CCSD(T)": 2.05, "ZBL": 2.11, "Kr–C": 1.89, "Molière": 2.2}, "formulas'_errors_in_%_of_r²SCAN's_area": {"ZBL": 3.2, "Kr–C": -7.5, "Molière": 7.6}, "nuclear_stopping": {"Sr on Pb": {"energy_in_the_laboratory_eV": 1423, "eV_Å²": {"r²SCAN": 1220.0, "ZBL": 1250.0}}, "Pb on Sr": {"energy_in_the_laboratory_eV": 3365, "eV_Å²": {"r²SCAN": 2880.0, "ZBL": 2970.0}}}}, {"energy_eV": 3000, "area_Å²": {"r²SCAN": 1.12, "LDA": 1.11, "PBE0": 1.12, "ωB97M-V": 1.12, "Hartree–Fock": 1.12, "MP2": 1.12, "CCSD(T)": 1.12, "ZBL": 1.17, "Kr–C": 1.06, "Molière": 1.26}, "formulas'_errors_in_%_of_r²SCAN's_area": {"ZBL": 4.8, "Kr–C": -5.1, "Molière": 12.6}, "nuclear_stopping": {"Sr on Pb": {"energy_in_the_laboratory_eV": 4269, "eV_Å²": {"r²SCAN": 1990.0, "ZBL": 2090.0}}, "Pb on Sr": {"energy_in_the_laboratory_eV": 10094, "eV_Å²": {"r²SCAN": 4710.0, "ZBL": 4940.0}}}}]}, "electronic_states": {"about": "In r²SCAN. The screening is the energy as a share of the bare nuclei's repulsion. The spin is the excess of electrons with one spin over those with the other, or 2S. Where S² is well over S(S + 1), the determinant mixes several spin states, and its spin needn't be the true ground state's. Other methods' spins are given where their lowest configuration's differs. A dipole is positive if the second atom's end is. The next configuration's energy is over the lowest's, and is given only where one that was run lies within 1 eV. It has to differ in its numbers of σ, π, δ or φ electrons, or of doubly filled orbitals.", "values": [{"distance_Å": 0.35, "screening": 0.0824, "electrons": "41 σ, 48 π, 23 δ, 8 φ", "spin": 2, "S²": 2.01, "highest_filled_level_eV": -3.98, "dipole_D": -3.76, "starts_tried": 18}, {"distance_Å": 0.4, "screening": 0.065, "electrons": "42 σ, 49 π, 22 δ, 7 φ", "S²": 6.01, "highest_filled_level_eV": -2.33, "dipole_D": -3.83, "starts_tried": 27}, {"distance_Å": 0.45, "screening": 0.0513, "electrons": "42 σ, 50 π, 22 δ, 6 φ", "spin": 6, "S²": 12.01, "highest_filled_level_eV": -3.19, "dipole_D": -0.7, "starts_tried": 29}, {"distance_Å": 0.5, "screening": 0.0407, "electrons": "43 σ, 50 π, 22 δ, 5 φ", "S²": 6.99, "highest_filled_level_eV": -3.4, "dipole_D": -1.62, "next_configuration_eV": 0.48, "starts_tried": 35}, {"distance_Å": 0.6, "screening": 0.0269, "electrons": "44 σ, 50 π, 22 δ, 4 φ", "S²": 6.01, "highest_filled_level_eV": -3.56, "dipole_D": -4.09, "next_configuration_eV": 0.72, "starts_tried": 26}, {"distance_Å": 0.7, "screening": 0.0185, "electrons": "44 σ, 52 π, 20 δ, 4 φ", "spin": 0, "S²": 0.0, "highest_filled_level_eV": -4.08, "dipole_D": -6.03, "next_configuration_eV": 0.23, "starts_tried": 21}, {"distance_Å": 0.8, "screening": 0.0128, "electrons": "44 σ, 52 π, 20 δ, 4 φ", "spin": 0, "S²": 0.0, "highest_filled_level_eV": -3.92, "dipole_D": -5.64, "next_configuration_eV": 0.87, "starts_tried": 16}, {"distance_Å": 0.9, "screening": 0.00896, "electrons": "44 σ, 52 π, 20 δ, 4 φ", "spin": 0, "S²": 0.0, "highest_filled_level_eV": -3.88, "dipole_D": -5.72, "starts_tried": 12}, {"distance_Å": 1.0, "screening": 0.00635, "electrons": "44 σ, 52 π, 20 δ, 4 φ", "spin": 0, "S²": 0.0, "highest_filled_level_eV": -3.89, "dipole_D": -6.19, "starts_tried": 11}, {"distance_Å": 1.1, "screening": 0.00459, "electrons": "44 σ, 52 π, 20 δ, 4 φ", "spin": 0, "S²": 0.0, "highest_filled_level_eV": -3.87, "dipole_D": -6.82, "starts_tried": 15}, {"distance_Å": 1.2, "screening": 0.00337, "electrons": "44 σ, 52 π, 20 δ, 4 φ", "spin": 0, "S²": 0.0, "highest_filled_level_eV": -3.79, "dipole_D": -7.4, "starts_tried": 15}, {"distance_Å": 1.3, "screening": 0.0025, "electrons": "44 σ, 52 π, 20 δ, 4 φ", "spin": 0, "S²": 0.0, "highest_filled_level_eV": -3.69, "dipole_D": -7.83, "starts_tried": 15}, {"distance_Å": 1.4, "screening": 0.00187, "electrons": "44 σ, 52 π, 20 δ, 4 φ", "spin": 0, "S²": 0.0, "highest_filled_level_eV": -3.57, "dipole_D": -8.07, "next_configuration_eV": 0.97, "starts_tried": 15}, {"distance_Å": 1.5, "screening": 0.00139, "electrons": "44 σ, 52 π, 20 δ, 4 φ", "spin": 0, "S²": 0.0, "highest_filled_level_eV": -3.45, "dipole_D": -8.18, "next_configuration_eV": 0.86, "starts_tried": 15}, {"distance_Å": 1.6, "screening": 0.00104, "electrons": "44 σ, 52 π, 20 δ, 4 φ", "spin": 0, "S²": 0.0, "highest_filled_level_eV": -3.34, "dipole_D": -8.21, "next_configuration_eV": 0.75, "starts_tried": 15}, {"distance_Å": 1.8, "screening": 0.000568, "electrons": "44 σ, 52 π, 20 δ, 4 φ", "spin": 0, "S²": 0.0, "highest_filled_level_eV": -3.16, "dipole_D": -8.31, "spin_in_other_methods": {"Hartree–Fock": 2}, "next_configuration_eV": 0.52, "starts_tried": 15}, {"distance_Å": 2.0, "screening": 0.000305, "electrons": "44 σ, 52 π, 20 δ, 4 φ", "spin": 0, "S²": 0.0, "highest_filled_level_eV": -2.99, "dipole_D": -8.6, "spin_in_other_methods": {"Hartree–Fock": 2}, "next_configuration_eV": 0.2, "starts_tried": 19}, {"distance_Å": 2.2, "screening": 0.000149, "electrons": "45 σ, 51 π, 20 δ, 4 φ", "spin": 2, "S²": 2.01, "highest_filled_level_eV": -3.42, "dipole_D": -3.96, "next_configuration_eV": 0.26, "starts_tried": 18}, {"distance_Å": 2.4, "screening": 5.04e-05, "electrons": "46 σ, 50 π, 20 δ, 4 φ", "spin": 2, "S²": 2.49, "highest_filled_level_eV": -3.49, "dipole_D": -2.33, "next_configuration_eV": 0.02, "starts_tried": 19}, {"distance_Å": 2.6, "screening": -2.74e-05, "electrons": "46 σ, 50 π, 20 δ, 4 φ", "spin": 2, "S²": 2.48, "highest_filled_level_eV": -3.6, "dipole_D": -3.0, "next_configuration_eV": 0.41, "starts_tried": 20}, {"distance_Å": 2.8, "screening": -7.44e-05, "electrons": "46 σ, 50 π, 20 δ, 4 φ", "spin": 2, "S²": 2.49, "highest_filled_level_eV": -3.71, "dipole_D": -3.59, "next_configuration_eV": 0.43, "starts_tried": 18}]}, "convergence_with_the_basis": [{"distance_Å": 0.5, "r²SCAN_eV": {"double_zeta": 3687.2, "triple_zeta": 3655.8, "quadruple_zeta": 3650.9}, "triple_over_quadruple_in_%": 0.1}, {"distance_Å": 1.0, "r²SCAN_eV": {"double_zeta": 287.8, "triple_zeta": 284.8, "quadruple_zeta": 283.8}, "triple_over_quadruple_in_%": 0.4}, {"distance_Å": 1.6, "r²SCAN_eV": {"double_zeta": 29.51, "triple_zeta": 29.06, "quadruple_zeta": 28.85}, "triple_over_quadruple_in_%": 0.7}, {"distance_Å": 2.2, "r²SCAN_eV": {"double_zeta": 3.096, "triple_zeta": 3.029, "quadruple_zeta": 2.972}, "triple_over_quadruple_in_%": 1.9}], "against_VASP": {"about": "How close VASP's PAW files can come. These are other runs than those above: r²SCAN without spin and with Fermi smearing of 0.3 eV, for the pair and its atoms, so that both codes treat spin and occupations alike. The values are free energies. VASP had its PBE-made files, a cubic box of 11 Å and the stated cutoff. Its error is against PySCF with all electrons, and includes those of its frozen cores, its overlapping spheres, its cutoff and its box, and that of PySCF's basis. The box's reached 3.5% in tests with Cs, at 3 eV. VASP's error is given as a percentage only where the all-electron repulsion is over 3 eV. A null is a run that didn't converge or finish, as VASP's may not where its spheres overlap far.", "values": [{"distance_Å": 1.1, "all_electrons_eV": 187.2, "VASP_eV": {"Sr_sv and Pb at 400 eV": 93.37, "Sr_sv and Pb_d at 400 eV": 163.4, "Sr_sv_GW and Pb_sv_GW at 900 eV": 218.9}, "error_in_%": {"Sr_sv and Pb at 400 eV": -50.1, "Sr_sv and Pb_d at 400 eV": -12.7, "Sr_sv_GW and Pb_sv_GW at 900 eV": 16.9}}, {"distance_Å": 1.2, "all_electrons_eV": 126.1, "VASP_eV": {"Sr_sv and Pb at 400 eV": 71.8, "Sr_sv and Pb_d at 400 eV": 115.9, "Sr_sv_GW and Pb_sv_GW at 900 eV": 145.5}, "error_in_%": {"Sr_sv and Pb at 400 eV": -43.1, "Sr_sv and Pb_d at 400 eV": -8.1, "Sr_sv_GW and Pb_sv_GW at 900 eV": 15.4}}, {"distance_Å": 1.3, "all_electrons_eV": 86.37, "VASP_eV": {"Sr_sv and Pb at 400 eV": 56.59, "Sr_sv and Pb_d at 400 eV": 83.33, "Sr_sv_GW and Pb_sv_GW at 900 eV": 96.25}, "error_in_%": {"Sr_sv and Pb at 400 eV": -34.5, "Sr_sv and Pb_d at 400 eV": -3.5, "Sr_sv_GW and Pb_sv_GW at 900 eV": 11.4}}, {"distance_Å": 1.4, "all_electrons_eV": 59.76, "VASP_eV": {"Sr_sv and Pb at 400 eV": 45.31, "Sr_sv and Pb_d at 400 eV": 59.82, "Sr_sv_GW and Pb_sv_GW at 900 eV": 64.05}, "error_in_%": {"Sr_sv and Pb at 400 eV": -24.2, "Sr_sv and Pb_d at 400 eV": 0.1, "Sr_sv_GW and Pb_sv_GW at 900 eV": 7.2}}, {"distance_Å": 1.5, "all_electrons_eV": 41.57, "VASP_eV": {"Sr_sv and Pb at 400 eV": 36.02, "Sr_sv and Pb_d at 400 eV": 42.53, "Sr_sv_GW and Pb_sv_GW at 900 eV": 43.14}, "error_in_%": {"Sr_sv and Pb at 400 eV": -13.4, "Sr_sv and Pb_d at 400 eV": 2.3, "Sr_sv_GW and Pb_sv_GW at 900 eV": 3.8}}, {"distance_Å": 1.6, "all_electrons_eV": 28.99, "VASP_eV": {"Sr_sv and Pb at 400 eV": 27.84, "Sr_sv and Pb_d at 400 eV": 29.91, "Sr_sv_GW and Pb_sv_GW at 900 eV": 29.43}, "error_in_%": {"Sr_sv and Pb at 400 eV": -4.0, "Sr_sv and Pb_d at 400 eV": 3.2, "Sr_sv_GW and Pb_sv_GW at 900 eV": 1.5}}, {"distance_Å": 1.8, "all_electrons_eV": 14.02, "VASP_eV": {"Sr_sv and Pb at 400 eV": 15.04, "Sr_sv and Pb_d at 400 eV": 14.44, "Sr_sv_GW and Pb_sv_GW at 900 eV": 14.03}, "error_in_%": {"Sr_sv and Pb at 400 eV": 7.3, "Sr_sv and Pb_d at 400 eV": 3.0, "Sr_sv_GW and Pb_sv_GW at 900 eV": 0.1}}, {"distance_Å": 2.0, "all_electrons_eV": 6.552, "VASP_eV": {"Sr_sv and Pb at 400 eV": 7.269, "Sr_sv and Pb_d at 400 eV": 6.769, "Sr_sv_GW and Pb_sv_GW at 900 eV": 6.584}, "error_in_%": {"Sr_sv and Pb at 400 eV": 10.9, "Sr_sv and Pb_d at 400 eV": 3.3, "Sr_sv_GW and Pb_sv_GW at 900 eV": 0.5}}, {"distance_Å": 2.2, "all_electrons_eV": 2.746, "VASP_eV": {"Sr_sv and Pb at 400 eV": 3.079, "Sr_sv and Pb_d at 400 eV": 2.871, "Sr_sv_GW and Pb_sv_GW at 900 eV": 2.79}}, {"distance_Å": 2.4, "all_electrons_eV": 0.72, "VASP_eV": {"Sr_sv and Pb at 400 eV": 0.879, "Sr_sv and Pb_d at 400 eV": 0.804, "Sr_sv_GW and Pb_sv_GW at 900 eV": 0.773}}]}, "run_times": ["a free atom's levels in PySCF, in r²SCAN and then Hartree–Fock, to choose its frozen core, 2 runs (1 atoms): 3 to 9 s each on 16 vCPUs (AMD EPYC).", "all-electron runs of a free atom in PySCF: a search of its configurations in r²SCAN, and then LDA, PBE0, ωB97M-V, Hartree–Fock, MP2 and CCSD(T), 2 runs (1 atoms): 34 to 84 s each on 16 vCPUs (AMD EPYC).", "all-electron runs of the pair at each distance in PySCF: a search of its configurations in r²SCAN, and then LDA, PBE0, ωB97M-V, Hartree–Fock, MP2 and CCSD(T) (2 atoms): 10,125 s on 32 vCPUs (AMD EPYC).", "a search of the pair's configurations, in all-electron Hartree–Fock in PySCF (2 atoms): 3,915 s on 32 vCPUs (AMD EPYC).", "all-electron r²SCAN single points without spin in PySCF, of the pair and its atoms (2 atoms): 407 s on 16 vCPUs (AMD EPYC)."]}